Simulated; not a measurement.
{"formula": "C12H8AgF3N2O4S", "space_group": "P-1", "property": "relaxed structure and formation energy", "method": {"name": "r²SCAN+rVV10", "program": "dft", "known_error": "On molecular and organic crystals with hydrogen in our tests, none with a Hubbard U, it put 14 formation energies 0.1 eV per atom below their measured enthalpies, and made volumes 5% too small, on average. Its competing phases and elements may have used any of our builds. Put on one zero, their energies agreed within 0.13 meV per atom in nine of ten, but about one magnetic run in fifty ended in another state."}, "notes": ["The hull is built from a list of measured and predicted phases of these elements, in the same method. Most of those were relaxed by a learned potential and then loosely by DFT, which in a few left the potential's cell as it was.", "In our tests the cohesive energies of 22 transition metals missed by 0.4 eV per atom on average, and a compound carries its elements' errors in proportion.", "The formation energy leaves out zero-point energy, which matters with so much hydrogen.", "The cohesive energy is relative to free atoms, and not to free molecules.", "An organic compound can lie far above the hull and still keep, since its bonds change only over high barriers.", "The groups are judged by their atoms' distances, and leave out bonds to metals.", "A label such as C1 counts that element's sites, in the structure's order.", "The formation energy is relative to fcc Ag, graphite, O₂ molecules, N₂ molecules, H₂ molecules, orthorhombic S₈ and F₂ molecules.", "Our list of phases has no other structure of this formula, so none was compared.", "r²SCAN+rVV10 puts Cu's and Ag's filled d levels too high, so such a compound's gap is typically 0.6 to 1.1 eV too narrow, and can close."], "structure": {"cell": {"a": 8.78, "b": 8.995, "c": 9.994, "alpha": 91.5, "beta": 73.75, "gamma": 64.61}, "sites": [["Ag", "2i", 0.0923, 0.0513, 0.2114], ["C", "2i", 0.0043, 0.5654, 0.7816], ["C", "2i", 0.0141, 0.2702, 0.483], ["C", "2i", 0.0067, 0.5735, 0.1686], ["C", "2i", 0.0191, 0.1702, 0.5866], ["C", "2i", 0.1413, 0.6535, 0.5528], ["C", "2i", 0.1563, 0.5519, 0.0594], ["C", "2i", 0.1614, 0.536, 0.6572], ["C", "2i", 0.2625, 0.2574, 0.0511], ["C", "2i", 0.2693, 0.7821, 0.3801], ["C", "2i", 0.2863, 0.679, 0.4808], ["C", "2i", 0.287, 0.3905, 0.0001], ["C", "2i", 0.4729, 0.8638, 0.7175], ["O", "2i", 0.1357, 0.0457, 0.858], ["O", "2i", 0.2488, 0.7436, 0.8039], ["O", "2i", 0.3023, 0.4113, 0.6355], ["O", "2i", 0.3276, 0.8621, 0.9826], ["N", "2i", 0.1213, 0.2777, 0.1595], ["N", "2i", 0.1189, 0.8576, 0.3467], ["H", "2i", 0.1013, 0.3037, 0.7845], ["H", "2i", 0.1298, 0.2881, 0.432], ["H", "2i", 0.1375, 0.1081, 0.6168], ["H", "2i", 0.1691, 0.6584, 0.0206], ["H", "2i", 0.3595, 0.1297, 0.0051], ["H", "2i", 0.379, 0.8069, 0.3251], ["H", "2i", 0.4066, 0.3666, 0.9149], ["H", "2i", 0.4095, 0.6237, 0.5048], ["S", "2i", 0.2735, 0.8806, 0.8566], ["F", "2i", 0.3938, 0.2912, 0.3084], ["F", "2i", 0.4383, 0.8991, 0.5968], ["F", "2i", 0.4705, 0.0298, 0.2438]], "relaxed_in": "r²SCAN+rVV10", "before_relaxation": {"source": "a measured one from the Crystallography Open Database", "space_group": "P-1", "cell": {"a": 9.159, "b": 9.289, "c": 10.193, "alpha": 88.63, "beta": 71, "gamma": 64.43}, "sites": [["Ag", "2i", 0.0913, 0.0535, 0.204], ["C", "2i", 0.0026, 0.5684, 0.7825], ["C", "2i", 0.0061, 0.2677, 0.4813], ["C", "2i", 0.0095, 0.5674, 0.1703], ["C", "2i", 0.0108, 0.1698, 0.586], ["C", "2i", 0.1412, 0.6598, 0.5516], ["C", "2i", 0.1564, 0.5502, 0.0618], ["C", "2i", 0.16, 0.5463, 0.6601], ["C", "2i", 0.2596, 0.2666, 0.0517], ["C", "2i", 0.2653, 0.788, 0.3751], ["C", "2i", 0.2818, 0.6872, 0.4769], ["C", "2i", 0.283, 0.3972, 0.0022], ["C", "2i", 0.4649, 0.8704, 0.7145], ["O", "2i", 0.1444, 0.051, 0.8541], ["O", "2i", 0.2362, 0.7682, 0.8065], ["O", "2i", 0.2982, 0.4324, 0.6437], ["O", "2i", 0.3175, 0.8675, 0.9761], ["N", "2i", 0.1194, 0.2813, 0.1594], ["N", "2i", 0.1221, 0.8612, 0.3433], ["H", "2i", 0.0798, 0.3307, 0.7893], ["H", "2i", 0.1019, 0.2843, 0.4337], ["H", "2i", 0.1106, 0.1233, 0.6084], ["H", "2i", 0.1693, 0.6401, 0.0298], ["H", "2i", 0.3443, 0.1638, 0.0087], ["H", "2i", 0.3597, 0.8059, 0.3257], ["H", "2i", 0.3833, 0.3821, 0.9293], ["H", "2i", 0.3844, 0.6387, 0.4951], ["S", "2i", 0.2698, 0.8905, 0.8536], ["F", "2i", 0.4073, 0.2772, 0.3064], ["F", "2i", 0.4386, 0.8975, 0.5939], ["F", "2i", 0.4777, 0.0322, 0.2544]]}}, "values": {"formation_energy_eV_per_atom": -0.428, "energy_above_hull_meV_per_atom": 317, "cohesive_energy_eV_per_atom": 4.98, "band_gap_eV": 2.05, "gap_is_direct": false, "least_direct_gap_eV": 2.07, "density_g_per_cm3": 2.17, "volume_Å3_per_atom": 10.88, "magnetic_order": "none", "covalent_groups_of_non_metals_per_formula_unit": {"C11H8N2O": 1, "CF3O3S": 1}, "dimensions_of_bonding": 0, "is_polar": false, "nearest_neighbours_Å": {"C–H": 1.08, "C–O": 1.22, "C–F": 1.34, "C–N": 1.34, "C–C": 1.38, "O–S": 1.45, "Ag–N": 2.21}, "neighbours": {"Ag": "2 N at 2.21 Å (149° apart), 3 O (1 at 2.56, 1 at 2.74 and 1 at 2.82 Å) and 6 C at 3.02 to 3.17 Å [1 more C at 3.39 Å]", "C1": "1 N at 1.35 Å and 2 C at 1.39 and 1.49 Å", "C2, C3, C6, C10 and C11": "1 H at 1.08 Å and 2 C at 1.38 to 1.39 Å (C–C–C 118 to 119°)", "C4, C8 and C9": "1 H at 1.08 Å, 1 N at 1.34 Å and 1 C at 1.38 to 1.39 Å (N–C–C 123°)", "C5": "3 C (2 at 1.39 and 1 at 1.50 Å) and 1 Ag at 3.02 Å", "C7": "1 O at 1.22 Å and 2 C at 1.49 and 1.50 Å", "C12": "3 F (2 at 1.34 and 1 at 1.35 Å) and 1 S at 1.85 Å", "O1, O2 and O4": "1 S at 1.45 to 1.46 Å and 1 Ag at 2.56 to 2.82 Å (S–O–Ag 95 to 116°)", "O3": "1 C at 1.22 Å", "N1 and N2": "2 C at 1.34 to 1.35 Å (118° apart) and 1 Ag at 2.21 Å", "H1, H2, H3, H4, H5, H6, H7 and H8": "1 C at 1.08 Å", "S": "3 O (1 at 1.45 and 2 at 1.46 Å) and 1 C at 1.85 Å", "F1, F2 and F3": "1 C at 1.34 to 1.35 Å"}, "shortest_distances_of_other_pairs_Å": {"Ag–S": 3.27, "Ag–F": 3.35}, "lowest_mixture_of_other_formulas": [{"formula": "NH4HF2", "space_group": "Pmna", "share_of_atoms": 0.387, "formation_energy_eV_per_atom": -1.183, "structure_is_from": "the Materials Project"}, {"formula": "C", "share_of_atoms": 0.315}, {"formula": "CO2", "space_group": "Pa-3", "share_of_atoms": 0.169, "formation_energy_eV_per_atom": -1.384, "structure_is_from": "the Materials Project"}, {"formula": "C3H3O3N3", "space_group": "C2/c", "share_of_atoms": 0.065, "formation_energy_eV_per_atom": -0.711, "structure_is_from": "the Materials Project"}, {"formula": "AgS2", "space_group": "Pa-3", "share_of_atoms": 0.032, "formation_energy_eV_per_atom": -0.093, "structure_is_by_analogy": true}, {"formula": "Ag2S", "space_group": "P2_1/c", "share_of_atoms": 0.032, "formation_energy_eV_per_atom": -0.107, "structure_is_from": "the Materials Project"}], "energy_above_that_mixture_meV_per_atom": 317}, "measured": ["Measured at an unlisted temperature: a = 9.159 Å, b = 9.289 Å, c = 10.193 Å, α = 88.63°, β = 71.00° and γ = 64.43° (Chemical Communications, 2005; COD 7100159). The relaxed volume is 7.9% smaller. In the measured cell, the relaxed fractional coordinates put every atom but H within 0.21 Å of its measured place, and every H within 0.29 Å. A measured place of H is often rough, above all where it was found with X-rays, which hardly see H and put it too near the atom that it is bonded to."], "notes_on_the_results": {"notes": ["DFT reaches this structure both by itself and after a learned potential has taken the relaxation's first steps. No distortion of lower symmetry was looked for, except any that an order of spins or orbitals brings, so the crystal may be unstable against one.", "Its volume ends 8% smaller than in the measured structure from which it began. The calculation leaves out thermal and zero-point expansion.", "Through its 3 O and 2 N, Ag shares an edge with 1 S, and a corner with 1 S. Through its 3 O, S shares an edge with 1 Ag, and a corner with 1 Ag. That count leaves out C and F.", "The strongest bonds, judged by their lengths, form separate Ag₂C₂₄O₈N₄H₁₆S₂F₆ groups, and the shortest contact between those is H–H at 2.09 Å. Between atoms other than H it is Ag–O at 2.74 Å.", "No moments survive from a start with parallel spins.", "The band gap is indirect, from the zone-boundary point k = (0.5, 0.5, 0.5) to the zone-boundary point k = (0, 0.5, 0). The least direct gap lies at a point near k = (0.21, 0.53, 0.26). Here k is in the reciprocal axes of the conventional cell."]}, "run_times": {"relaxation_and_ground_state": ["The learned potential PET-MAD, first guess at the structure, which DFT may not use (62 atoms): 36 s on 4 vCPUs (AMD EPYC).", "r²SCAN+rVV10 single point, 2 runs (62 atoms, 18 k-points, spin-polarised): 13 to 16 s each on 16 vCPUs (AMD EPYC).", "r²SCAN+rVV10 relaxation, 4 runs (62 atoms): from 17 s (60 k-points, 2 steps) to 51 s (12 k-points, 12 steps) on 16 vCPUs, summing to 2.1 min.", "r²SCAN+rVV10 single point with band energies, 3 runs (62 atoms, 18 k-points): from 8 s (bands at 15 k-points) to 21 s (bands at 44 k-points) on 16 vCPUs (AMD EPYC), summing to 49 s.", "Together these used 57 vCPU-minutes."]}}